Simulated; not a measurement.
{"formula": "ScZr3P4", "space_group": "P2/c", "property": "orbital make-up of the electronic states", "method": {"name": "r²SCAN, with Löwdin's projections of the states", "program": "our DFT code", "known_error": "In our tests on 61 crystals, our DFT code and VASP agreed within 0.05 eV on a centre and 1 point on a share nine times in ten, but another choice of orbitals often changes a share by 10 to 60% of itself, and typically moves a centre by 0.1 eV, or by 0.3 for an early metal's d and 0.7 for a metal's p."}, "notes": ["Our DFT code projects the states on free atoms' orbitals, made orthogonal by Löwdin's method, and our own script averages over energy, so counts and shares are approximate.", "A shell's centre is the mean energy of the middle 80% of its filled states, over all its element's atoms, and its marks are the means around their 10% and 90% points. Its count includes its share of the bonds, so a formally empty shell has one too.", "Energies are from the Fermi level, and states are counted down to −17 eV. A shell may have gaps between its marks, so its centre is a mean and needn't be a level. Weight in a distant band can pull a mark far out, and the centre too.", "Densities of states are of both spins, and are converged to about 5%, except beside narrow peaks and in dips. Those at the Fermi level are averaged over about 0.1 eV, so beside a steep edge they take in its tail.", "The rest of the states lies in shells that aren't named, such as most elements' outer s, or in no orbital, as between the atoms. Most metals' empty p shells aren't projected on, so their neighbours' counts and shares take in part of that weight.", "The d shell of Sc is wide enough to take in part of the neighbours' states, so its weight in the filled states and at the Fermi level can be too high."], "values": {"filled_shells": {"Sc 3d": {"electrons_per_atom": 1.9, "centre_eV": -3.36, "lower_mark_eV": null, "upper_mark_eV": -0.8}, "Zr 4d": {"electrons_per_atom": 3.1, "centre_eV": null, "lower_mark_eV": null, "upper_mark_eV": -0.6}, "P 3p": {"electrons_per_atom": 3.9, "centre_eV": -3.94, "lower_mark_eV": -5.5, "upper_mark_eV": -2.3}}, "states_at_the_fermi_level_per_eV_per_atom": 0.39, "mean_states_per_eV_per_atom_in_ranges_from_the_fermi_level": {"−1.5 to 0 eV": 0.24, "−0.3 to 0 eV": 0.33, "0 to 0.3 eV": 0.46, "0 to 1.5 eV": 0.63}, "shares_at_the_fermi_level_percent": {"Zr 4d": 66, "P 3p": 15, "Sc 3d": 12, "the rest": 7}, "states_at_the_fermi_level_per_eV_per_atom_of_its_element": {"Sc 3d": 0.39, "Zr 4d": 0.69, "P 3p": 0.12}}, "structure": {"cell": {"a": 6.486, "b": 7.485, "c": 6.474, "beta": 109.34}, "sites": [["Sc", "2e", 0, 0.1247, 0.25], ["Zr", "2e", 0, 0.6229, 0.25], ["Zr", "2f", 0.5, 0.3767, 0.25], ["Zr", "2f", 0.5, 0.8727, 0.25], ["P", "4g", 0.2485, 0.1242, 0.0008], ["P", "4g", 0.2494, 0.3734, 0.4984]], "relaxed_in": "r²SCAN", "starting_structure": "a calculated one from the Alexandria database"}, "ground_state": {"method": "r²SCAN", "program": "our DFT code", "energy_above_hull_meV_per_atom": 22, "magnetic_order": "none"}, "notes_on_the_results": {"notes": ["Part of Zr 4d lies far down, among the s bands, which pull its lower mark down to −8.6 eV, and can pull its centre too, which comes out at −3.59 eV, so neither is given as a value.", "Part of Sc 3d lies far down, among the s bands, which pull its lower mark down to −8.3 eV, so that isn't given as a value.", "Within 1.5 eV of the Fermi level the density of states, per eV and atom and averaged over about 0.1 eV, is highest (0.88) at the upper end of that range. Within 1.5 eV of the Fermi level it is lowest (0.12) at the lower end of that range."]}, "run_times": {"this_property": ["Our DFT code, r²SCAN single point with density of states (16 atoms, 180 k-points, 1,089-point k-mesh for the density of states): 61 s on 16 vCPUs (AMD EPYC)."]}}